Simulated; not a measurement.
{"formula": "Li2RaMnV2O8", "space_group": "P-3", "property": "magnetocrystalline anisotropy and orbital moments", "method": {"name": "r²SCAN with spin–orbit coupling, in the projected form, by second variation", "program": "dft", "known_error": "On insulators with first-row d³ or high-spin d⁵ ions in our tests, it missed the measured anisotropy by up to 0.35 meV per magnetic atom. On eight of those in the DFT code, second variation missed by up to 0.13 meV, which was half of that crystal's measured value, and gave the wrong sign for one with a tiny anisotropy. r²SCAN has no unique form for spins that can tilt. On 60 random magnets with small cells, in the DFT code but with older PAW data and coarser k-meshes, the spin–orbit part in its multicollinear form, which we trust less, differed from the projected form's by a median of 21%, and had the other sign for 6. In the projected form, second variation came within 10% of self-consistent runs for 56 of the 58 of those that had both."}, "notes": ["These values belong to the calculated collinear order, which may well not be the real one, and another order would have others.", "Spin–orbit coupling is added to the collinear state by second variation. In r²SCAN the spin moments within atomic spheres are Mn ±4.19 μB. This calculation leaves out the U, so its moments and gap differ from the ground state's. Without spin–orbit coupling, and on a rough k-mesh, the gap is about 2.3 eV.", "The anisotropy is for 0 K, and includes the dipolar energy.", "The remaining notes are on the crystal's structure and ground state.", "Nearly all the compounds of Ra from which the hull is built are copies of like elements' compounds, so a missing competing phase is likelier than usual.", "In our tests on oxides of divalent Mn or Ni, the gap in r²SCAN with a U was mostly too narrow, by up to 1.8 eV.", "r²SCAN+U can choose the wrong magnetic order, or give one to a crystal that really has none."], "caution": "Some of these results are doubtful; see the notes after them.", "values": {"anisotropy_constant_MJ_per_m3": 0.041, "anisotropy_energy_meV_per_magnetic_atom": 0.045, "easy_axis": "a", "hard_axis": "[0.20 0.41 1]", "direction_is_clear_of_the_known_error": false}, "structure": {"cell": {"a": 5.295, "c": 7.346}, "sites": [["Li", "2d", "1/3", "2/3", 0.2618], ["Ra", "1a", 0, 0, 0], ["Mn", "1b", 0, 0, 0.5], ["V", "2d", "1/3", "2/3", 0.7483], ["O", "2d", "1/3", "2/3", 0.9793], ["O", "6g", 0.0351, 0.3426, 0.6809]], "relaxed_in": "r²SCAN+U (U = 1.7 eV on Mn and 1 eV on V)", "starting_structure": "a guess, made by putting other elements into another crystal's structure, with its cell estimated from like compounds, by learned potentials and a fit to DFT's volumes"}, "ground_state": {"method": "r²SCAN+U", "program": "dft", "energy_above_hull_meV_per_atom": 1, "magnetic_order": "antiferromagnetic", "kind_of_order_is_decided_in_this_method": false}, "notes_on_the_results": {"notes": ["In the calculated order, spins are opposed in 2/3 of the Mn–Mn pairs at 5.29 Å and in none at 7.35 Å. The real crystal's pattern can be another.", "The easiest direction comes out as a. Spins along [0.50 1 −0.16] cost 0.045 meV per magnetic atom more, and along [0.20 0.41 1], the hardest, 0.052. The barrier between the first two is K = 0.041 MJ/m³. K is less than semilocal functionals usually miss by in an insulator, so which direction is easier isn't settled. The order has less symmetry than the crystal, and this is for the domain whose spins are reversed by the shortest step along [110] and kept by that along a.", "In meV per magnetic atom, the energy along [0.50 1 −0.16] less that along a is made of +0.002 from spin–orbit coupling in second variation and +0.043 from the dipolar fields between the atoms (without a sample's shape). Half the change in each element's spin–orbit energy is Li +0.000, Ra +0.000, Mn +0.001, V +0.001, O +0.000. That splits what two elements cause together equally between them, and would add up to the first part if second order were exact.", "Orbital moments projected on orthogonalised (Löwdin) atomic orbitals are all under 0.002 μB.", "The dipolar part is summed over the spin density of the run without spin–orbit coupling. It leaves out each atom's field on itself, taking an atom to be all the points that lie nearest to it.", "In its projected form, r²SCAN sees the spin density only along the direction that is being tested, so a tilt of the spins away from that direction has no exchange field.", "The finest k-mesh has 240 points, with a smearing of 0.05 eV. The directions are compared by their free energies at that smearing. The PAW data and the cutoff, of 594 eV, are the defaults of the DFT code.", "The remaining notes are on the crystal's structure and ground state.", "The magnetic order is undecided, since the lowest states are too close to rank with confidence.", "The gap depends on the order: in r²SCAN+U and on the same k-points, another state, with a net moment of 5.0 μB per formula unit, has a gap that is 0.13 eV narrower."]}, "run_times": {"this_property": ["r²SCAN single point (28 atoms, 30 k-points, spin-polarised): 18 s on 8 vCPUs (Intel Xeon).", "NumPy and SciPy, dipolar sum over the spin density: 11 s on 8 vCPUs (Intel Xeon).", "r²SCAN single point with force-theorem magnetic anisotropy, continued from the converged state, 2 runs (28 atoms, 30 k-points, spin-polarised): 62 s and 4.8 min (240-point k-mesh for the non-self-consistent bands) on 8 vCPUs (Intel Xeon).", "Together these used 51 vCPU-minutes."]}}